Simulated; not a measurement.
{"formula": "TiFePd6", "space_group": "P4/mmm", "property": "magnetic moments under pressure", "method": {"name": "r²SCAN, from cells of slightly less and more volume with the shape and atoms relaxed, at 0 K", "program": "dft", "known_error": "In our tests of r²SCAN on three strongly magnetic metals, the net moment's fall with pressure was within 12% of the measured one in two of them, but three times too small in YFe₂, and in 29 crystals whose d ln m/d ln V was 1 or more, another meta-GGA found no magnetic order in half, and typically differed by a factor of two in the rest."}, "notes": ["The remaining notes are on the crystal's structure and ground state.", "r²SCAN puts the magnetic metals Cr, Fe and Co too low in energy beside many of their compounds, so one that has been made can seem unstable, most of all where that element is among its competing phases.", "r²SCAN can give a metal moments that are too large, or that the real one lacks, and can choose the wrong order."], "structure": {"cell": {"a": 3.88, "c": 7.752}, "sites": [["Ti", "1a", 0, 0, 0], ["Fe", "1b", 0, 0, 0.5], ["Pd", "1c", 0.5, 0.5, 0], ["Pd", "1d", 0.5, 0.5, 0.5], ["Pd", "4i", 0, 0.5, 0.2499]], "relaxed_in": "r²SCAN", "starting_structure": "a calculated one, made by putting other elements into a structure from the Materials Project or the Crystallography Open Database and relaxing it with the learned potential PET-OMat"}, "values": {"log_moment_slope_with_log_volume": 0.01, "hydrostatic_bulk_modulus_GPa": 191}, "ground_state": {"method": "r²SCAN", "program": "dft", "energy_above_hull_meV_per_atom": 1, "magnetic_order": "ferromagnetic"}, "notes_on_the_results": {"notes": ["With 2% less and more volume (steps of 0.02 in ln V), and the shape and atoms relaxed, in the same magnetic order, the pressure changes by +4.02 and −3.62 GPa, which is a bulk modulus of 191 GPa. Each 1% of volume changes a by 0.34% and c by 0.33%.", "The integral of the spin density's size, which is 0.63 μB per atom, changes by −0.05% when squeezed and by 0.00% when stretched, so d ln m/d ln V is 0.01. The net moment changes by +0.004 and −0.005 μB per formula unit."]}, "run_times": {"this_property": ["r²SCAN relaxation in a fixed cell, 5 runs (8 atoms, 810 k-points, spin-polarised): from 13 s (1 step) to 19 s (3 steps) on 16 vCPUs (AMD EPYC), summing to 79 s."]}}